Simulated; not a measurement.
{"formula": "LaCo2GaN", "space_group": "Cmcm", "property": "magnetic moments under pressure", "method": {"name": "r²SCAN, from cells of slightly less and more volume with the shape and atoms relaxed, at 0 K", "program": "dft", "known_error": "In our tests of r²SCAN on three strongly magnetic metals, the net moment's fall with pressure was within 12% of the measured one in two of them, but three times too small in YFe₂, and in 29 crystals whose d ln m/d ln V was 1 or more, another meta-GGA found no magnetic order in half, and typically differed by a factor of two in the rest."}, "notes": ["The remaining notes are on the crystal's structure and ground state.", "r²SCAN can give a metal moments that are too large, or that the real one lacks, and can choose the wrong order.", "r²SCAN puts the magnetic metals Cr, Fe and Co too low in energy beside many of their compounds, so this crystal's energy above the hull may be too high."], "caution": "The crystal's structure or ground state is in some doubt; see the notes after the results.", "structure": {"cell": {"a": 3.916, "b": 11.087, "c": 6.882}, "sites": [["La", "4c", 0, 0.4445, 0.25], ["Co", "8f", 0, 0.1587, 0.0616], ["Ga", "4c", 0, 0.7249, 0.25], ["N", "4a", 0, 0, 0]], "relaxed_in": "r²SCAN", "starting_structure": "a calculated one from the Alexandria database"}, "values": {"log_moment_slope_with_log_volume": 1.67, "hydrostatic_bulk_modulus_GPa": 121}, "ground_state": {"method": "r²SCAN", "program": "dft", "energy_above_hull_meV_per_atom": 137, "magnetic_order": "antiferromagnetic"}, "notes_on_the_results": {"notes": ["With 2% less and more volume (steps of 0.02 in ln V), and the shape and atoms relaxed, in the same magnetic order, the pressure changes by +2.53 and −2.30 GPa, which is a bulk modulus of 121 GPa. Each 1% of volume changes a by 0.26%, b by 0.38% and c by 0.36%.", "The integral of the spin density's size, which is 0.66 μB per atom, changes by −3.39% when squeezed and by +3.27% when stretched, so d ln m/d ln V is 1.67.", "The remaining notes are on the crystal's structure and ground state.", "In its magnetic order, a distortion strains the crystal by up to 0.2% and shifts atoms by up to 0.02 Å, which is averaged out in the structure that is given."]}, "run_times": {"this_property": ["r²SCAN relaxation in a fixed cell, 7 runs (20 atoms, 300 k-points, spin-polarised): from 98 s (1 step) to 3.3 min (4 steps) on 16 vCPUs (Intel Xeon), summing to 19 min."]}}